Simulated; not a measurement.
{"formula": "TmZn2", "space_group": "Imma", "property": "electric field gradients and quadrupole couplings", "method": {"name": "r²SCAN", "program": "our DFT code", "known_error": "In our tests on 74 crystals, 83 quadrupole couplings of various elements lay typically 10% from the measured ones, and within 25% four times in five, though small ones can be far off."}, "notes": ["The gradients are for atoms at rest. Vzz is the tensor's principal value of largest size. A coupling is the size of eQVzz/h, for the isotope's tabulated quadrupole moment Q (Stone, IAEA, INDC(NDS)-0833, 2021).", "In our tests on five metals of lanthanides with 4f in the core, each relaxed in both codes, our DFT code's and VASP's gradients at atoms other than the lanthanide and Pt differed by up to a quarter, and small ones and their asymmetries by more.", "Any hyperfine field from the 4f moments of Tm is left out.", "The remaining notes are on the crystal's structure and ground state.", "Tm is calculated as trivalent, with its 4f electrons held in the core, so their moment and levels are left out. Its PAW file is pslibrary's, regenerated with an added f projector that was set by agreement with VASP."], "caution": "The crystal's structure or ground state is in some doubt; see the notes after the results.", "values": {"sites": {"Tm": {"Vzz_1e21_V_per_m2": null}, "Zn": {"Vzz_1e21_V_per_m2": 5.35, "asymmetry": 0.02, "Vzz_axis": "along b", "isotope": "67Zn", "quadrupole_coupling_size_MHz": 15.8, "highest_NQR_line_MHz": 4.73}}}, "structure": {"cell": {"a": 4.375, "b": 6.907, "c": 7.481}, "sites": [["Tm", "4e", 0, 0.25, 0.0269], ["Zn", "8h", 0, 0.0403, 0.666]], "relaxed_in": "r²SCAN", "starting_structure": "a measured one from the Crystallography Open Database"}, "ground_state": {"method": "r²SCAN", "program": "our DFT code", "energy_above_hull_meV_per_atom": 0, "magnetic_order_without_4f_moments": "none"}, "notes_on_the_results": {"notes": ["In 10²¹ V/m², Vzz comes out as −8.15 (asymmetry 0.56) at Tm. That isn't given as a value, since the 4f electrons are frozen as a round shell, which leaves out their own gradient.", "Among the atoms of Zn, Vzz lies along 2 different directions.", "The remaining notes are on the crystal's structure and ground state.", "Learned potentials relaxed some other structures of this formula and put them higher, and DFT didn't calculate them, so one may still be lower."]}, "run_times": {"this_property": ["Our DFT code, r²SCAN single point with electric field gradients, 2 runs (6 atoms): 11 s (2,048 k-points) and 24 s (3,600 k-points) on 16 vCPUs (AMD EPYC)."]}}